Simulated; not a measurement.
{"formula": "C16H22ORu", "space_group": "P-1", "property": "spin–orbit splittings at the band edges", "method": {"name": "r²SCAN with spin–orbit coupling", "program": "dft", "known_error": "In our tests on 11 semiconductors with no atom heavier than tellurium, r²SCAN's split-off energies were typically 5% under the measured ones (in Carrier and Wei, arXiv:cond-mat/0403409), while its gaps are usually too narrow, and its spin splittings have had only one test against measurement (Sakano et al., arXiv:1205.3005)."}, "notes": ["The bands, and so the gap, were made self-consistent with spin–orbit coupling, with no atom moved.", "The crystal has an inversion, which with time reversal keeps every level twofold, so no band's spins are split.", "Coordinates of k are in the reciprocal axes of the conventional cell.", "The remaining notes are on the crystal's structure and ground state.", "In a crystal of molecules, the gap in r²SCAN+rVV10 was typically 35 to 45% narrower than by G₀W₀ in our tests."], "structure": {"cell": {"a": 7.254, "b": 8.39, "c": 11.68, "alpha": 99.8, "beta": 100.08, "gamma": 108.7}, "sites": [["Ru", "2i", 0.1558, 0.1937, 0.2341], ["H", "2i", 0.0281, 0.2262, 0.0013], ["H", "2i", 0.0276, 0.1504, 0.784], ["H", "2i", 0.0672, 0.3672, 0.5069], ["H", "2i", 0.0723, 0.5701, 0.6654], ["H", "2i", 0.0395, 0.1969, 0.5796], ["H", "2i", 0.1113, 0.4519, 0.7717], ["H", "2i", 0.139, 0.6903, 0.1428], ["H", "2i", 0.2056, 0.7813, 0.8737], ["H", "2i", 0.2249, 0.0888, 0.8614], ["H", "2i", 0.2379, 0.7788, 0.6008], ["H", "2i", 0.2346, 0.6919, 0.3683], ["H", "2i", 0.2461, 0.9597, 0.3461], ["H", "2i", 0.2506, 0.5121, 0.005], ["H", "2i", 0.2801, 0.324, 0.5713], ["H", "2i", 0.3519, 1.003, 0.6176], ["H", "2i", 0.3716, 0.917, 0.7446], ["H", "2i", 0.3566, 0.4741, 0.4251], ["H", "2i", 0.3977, 0.7483, 0.2047], ["H", "2i", 0.4114, 0.1706, 0.4407], ["H", "2i", 0.419, 0.4147, 0.8449], ["H", "2i", 0.4342, 0.6145, 0.6938], ["H", "2i", 0.4783, 0.3636, 0.0807], ["C", "2i", 0.0224, 0.5285, 0.742], ["C", "2i", 0.0551, 0.684, 0.8408], ["C", "2i", 0.0901, 0.0494, 0.7893], ["C", "2i", 0.0863, 0.9385, 0.6797], ["C", "2i", 0.0785, 0.3233, 0.0855], ["C", "2i", 0.099, 0.1378, 0.4077], ["C", "2i", 0.123, 0.2642, 0.5219], ["C", "2i", 0.2016, 0.581, 0.2929], ["C", "2i", 0.2522, 0.6422, 0.1824], ["C", "2i", 0.2703, 0.905, 0.6602], ["C", "2i", 0.2568, 0.4871, 0.0943], ["C", "2i", 0.2655, 0.0948, 0.3794], ["C", "2i", 0.2675, 0.0831, 0.1273], ["C", "2i", 0.3217, 0.4698, 0.3299], ["C", "2i", 0.4422, 0.4166, 0.2612], ["C", "2i", 0.454, 0.4637, 0.1429], ["O", "2i", 0.3424, 0.0122, 0.0677]], "relaxed_in": "r²SCAN+rVV10", "starting_structure": "a measured one from the Crystallography Open Database"}, "values": {"r²SCAN_gap_without_the_coupling_eV": 3.65, "r²SCAN_gap_with_the_coupling_eV": 3.64, "valence_top_at": "zone-boundary point k = (0.5, −0.5, 0)", "conduction_bottom_at": "zone-boundary point k = (0.5, −0.5, 0)", "valence_spin_splitting_meV": 0, "valence_spin_splitting_coefficient_α_eV_Å": 0, "conduction_spin_splitting_meV": 0, "conduction_spin_splitting_coefficient_α_eV_Å": 0}, "ground_state": {"method": "r²SCAN+rVV10", "program": "dft", "energy_above_hull_meV_per_atom": 144, "magnetic_order": "none"}, "notes_on_the_results": {"notes": ["Without the coupling, neither edge is a threefold level that lies clear of the other bands, so no split-off energy is given.", "The remaining notes are on the crystal's structure and ground state.", "Its volume ends 7% smaller than in the measured structure from which it began. The calculation leaves out thermal and zero-point expansion."]}, "run_times": {"this_property": ["r²SCAN single point, 2 runs (80 atoms): 12 s (18 k-points) and 23 s (60 k-points) on 16 vCPUs.", "r²SCAN single point with band energies, 2 runs (80 atoms, 18 k-points): 18 s (bands at 47 k-points) and 29 s (bands at 77 k-points) on 16 vCPUs (AMD EPYC).", "r²SCAN+SOC single point with band energies (80 atoms, 18 k-points, with a search for the band edges over many further k-points): 27 s on 16 vCPUs (Intel Xeon).", "Together these used 29 vCPU-minutes."]}}